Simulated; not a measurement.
{"formula": "RaSrEuSbO6", "space_group": "C2/c", "property": "relaxed structure and formation energy", "method": {"name": "r²SCAN", "program": "dft", "known_error": "On oxides and halides in our tests, it missed measured formation enthalpies by 0.07 eV per atom and volumes by 1% on average."}, "notes": ["DFT took every step of the relaxation. No distortion of lower symmetry was looked for, except any that an order of spins or orbitals brings, so the crystal may be unstable against one.", "The values with spin–orbit coupling rest on a further run, with no atom moved and the spins started along c. All the others leave it out.", "The hull is built from a list of measured and predicted phases of these elements, in the same method. Most of those were relaxed by a learned potential and then loosely by DFT, which in a few left the potential's cell as it was.", "A label such as O1 counts that element's sites, in the structure's order.", "Nearly all the compounds of Ra from which the hull is built are copies of like elements' compounds, so a missing competing phase is likelier than usual.", "r²SCAN puts Eu's filled 4f levels too high, which narrows the gap of a compound of divalent Eu or closes it, and its volume can be 5% too small. It also binds trivalent Eu too weakly, by about 0.6 eV for each Eu atom beyond its usual error, in our test against measurement.", "Radium has no stable isotope, so this crystal is radioactive.", "Beside the open 4f shell of trivalent Ce, Eu or Yb, the gap in r²SCAN usually opens at the 4f levels, and was 4 to 8 times too narrow in our tests on five oxides.", "r²SCAN can choose the wrong magnetic order, or give one to a crystal that really has none."], "caution": "Some of these results are doubtful; see the notes after them.", "structure": {"cell": {"a": 8.475, "b": 8.516, "c": 8.447, "beta": 90.2}, "sites": [["Ra", "4e", 0, 0.5046, 0.25], ["Sr", "4e", 0, 0.0093, 0.25], ["Eu", "4c", 0.25, 0.25, 0], ["Sb", "4d", 0.25, 0.25, 0.5], ["O", "8f", 0.0176, 0.2283, 0.5375], ["O", "8f", 0.2103, 0.238, 0.2669], ["O", "8f", 0.2376, 0.4835, 0.4963]], "relaxed_in": "r²SCAN", "before_relaxation": {"source": "a guess, made by putting other elements into another crystal's structure, with its cell estimated from like compounds, by learned potentials and a fit to DFT's volumes", "space_group": "P-1", "cell": {"a": 5.995, "b": 6.024, "c": 8.498, "alpha": 90.4, "beta": 90.35, "gamma": 90.24}, "sites": [["Ra", "2i", 0.0053, 0.5133, 0.7498], ["Sr", "2i", 0.4966, 0.0224, 0.7499], ["Eu", "1a", 0, 0, 0], ["Eu", "1h", 0.5, 0.5, 0.5], ["Sb", "1b", 0, 0, 0.5], ["Sb", "1e", 0.5, 0.5, 0], ["O", "2i", 0.0696, 0.9908, 0.2679], ["O", "2i", 0.2152, 0.2522, 0.5271], ["O", "2i", 0.2387, 0.2933, 0.9791], ["O", "2i", 0.2546, 0.7899, 0.5412], ["O", "2i", 0.3011, 0.7647, 0.9608], ["O", "2i", 0.4493, 0.5329, 0.2326]]}}, "values": {"formation_energy_eV_per_atom": -2.683, "energy_above_hull_meV_per_atom": 27, "cohesive_energy_eV_per_atom": 5.19, "band_gap_eV": 0.53, "gap_is_direct": false, "least_direct_gap_eV": 0.6, "density_g_per_cm3": 7.45, "volume_Å3_per_atom": 15.24, "magnetic_order": "ferromagnetic", "kind_of_order_is_decided_in_this_method": true, "net_moment_μB_per_formula_unit": 6.0, "formation_energy_with_spin_orbit_eV_per_atom": -2.685, "band_gap_with_spin_orbit_eV": 0.52, "dimensions_of_bonding": 3, "is_polar": false, "nearest_neighbours_Å": {"Sb–O": 1.99, "Eu–O": 2.27, "Sr–O": 2.64, "Ra–O": 2.89}, "neighbours": {"Ra": "12 O at 2.89 to 3.38 Å [distorted RaO₁₂ cuboctahedron]", "Sr": "12 O (4 at 2.64 to 2.71 and 8 at 3.06 to 3.37 Å) [distorted SrO₁₂ cuboctahedron]", "Eu": "6 O (2 at 2.27, 2 at 2.28 and 2 at 2.30 Å) [EuO₆ octahedron]", "Sb": "6 O (2 at 1.99 and 4 at 2.00 Å) [SbO₆ octahedron]", "O1": "1 Sb at 2.00 Å, 1 Eu at 2.30 Å, 2 Sr at 2.71 and 3.07 Å and 2 Ra at 2.90 and 3.38 Å", "O2": "1 Sb at 2.00 Å, 1 Eu at 2.28 Å, 2 Sr at 2.64 and 3.37 Å and 2 Ra at 2.89 and 3.16 Å", "O3": "1 Sb at 1.99 Å, 1 Eu at 2.27 Å, 2 Ra at 2.90 and 2.95 Å and 2 Sr at 3.06 and 3.08 Å"}, "shortest_distances_of_other_pairs_Å": {"Sr–Sb": 3.62, "Sr–Eu": 3.63, "Ra–Eu": 3.65, "Ra–Sb": 3.65}, "lowest_mixture_of_other_formulas": [{"formula": "Ra2EuSbO6", "space_group": "Fm-3m", "share_of_atoms": 0.5, "formation_energy_eV_per_atom": -2.684, "structure_is_by_analogy": true}, {"formula": "Sr2EuSbO6", "space_group": "P2_1/c", "share_of_atoms": 0.5, "formation_energy_eV_per_atom": -2.736, "structure_is_by_analogy": true}], "energy_above_that_mixture_meV_per_atom": 27}, "notes_on_the_results": {"notes": ["The crystal's relaxation began in space group P-1 with 20 atoms in the primitive cell, and ended within 0.03 Å of the higher symmetry of space group C2/c.", "Through its 12 O, Ra shares faces with 2 Ra, 4 Sr, 4 Eu and 4 Sb, and corners with 4 Ra and 8 Sr. Through its 12 O, Sr shares faces with 4 Ra, 2 Sr, 4 Eu and 4 Sb, and corners with 8 Ra and 4 Sr. Through its 6 O, Eu shares faces with 4 Ra and 4 Sr, and corners with 6 Sb. Through its 6 O, Sb shares faces with 4 Ra and 4 Sr, and corners with 6 Eu.", "The formation energy is relative to bcc Ra, fcc Sr (ferromagnetic in r²SCAN, unlike the real metal; the moments lower that metal by about 8 meV per Sr atom), distorted bcc Eu (antiferromagnetic in r²SCAN), rhombohedral Sb and O₂ molecules.", "Another structure of this formula, one built by analogy with a form of BaSrEuSbO₆, in space group P-1, is level with the crystal, and has nearly the same volume.", "Its Eu has a moment of about 6 μB, which marks it as trivalent, or nearly so. The real trivalent ion has no moment in its ground state, since its orbital moment, which is left out here, cancels its spin. r²SCAN also puts its one empty majority-spin 4f level at or just above the Fermi level, which closes any real gap or makes it far too narrow.", "The band gap is indirect, from the zone-boundary point k = (0.5, 0.5, −0.5) to a point near k = (0, 0.46, 0.01). Both edges of the gap belong to the majority spin. The least direct gap within one spin lies at the zone-boundary point k = (0.5, 0.5, −0.5). Here k is in the reciprocal axes of the conventional cell."]}, "run_times": {"relaxation_and_ground_state": ["r²SCAN single point, 23 runs (spin-polarised): from 40 s (20 atoms, 64 k-points, light settings) to 2.4 h (80 atoms, 48 k-points) on 16 vCPUs, summing to 4.3 h.", "r²SCAN single point, 3 runs (spin-polarised): from 10 min (20 atoms, 192 k-points) to 4.7 h (40 atoms, 96 k-points) on 32 vCPUs (Intel Xeon), summing to 5.6 h.", "r²SCAN relaxation, with its SCF unconverged, 8 runs (spin-polarised): from 3.4 min (20 atoms, 64 k-points) to 29 min (40 atoms, 96 k-points) on 16 vCPUs, summing to 92 min.", "r²SCAN relaxation, 10 runs (spin-polarised): from 25 min (20 atoms, 64 k-points, 12 steps) to 2.5 h (40 atoms, 96 k-points, 10 steps) on 32 vCPUs (Intel Xeon), summing to 9.1 h.", "r²SCAN relaxation, 9 runs (spin-polarised): from 9.0 min (20 atoms, 140 k-points, 2 steps) to 3.2 h (80 atoms, 20 k-points, 13 steps) on 16 vCPUs (Intel Xeon), summing to 7.4 h.", "r²SCAN single point, with its SCF unconverged, 3 runs (spin-polarised): from 9.9 min (80 atoms, 16 k-points, light settings) to 34 min (40 atoms, 96 k-points) on 16 vCPUs (Intel Xeon), summing to 57 min.", "r²SCAN single point with band energies, 3 runs (20 atoms, 192 k-points, spin-polarised): from 8.6 min (bands at 239 k-points) to 9.9 min (bands at 76 k-points) on 32 vCPUs (Intel Xeon), summing to 28 min.", "r²SCAN single point with band energies (20 atoms, 36 k-points, bands at 17 k-points, spin-polarised): 3.3 min on 16 vCPUs (Intel Xeon).", "r²SCAN+SOC single point with band energies (20 atoms, 36 k-points, bands at 17 k-points): 10 min on 16 vCPUs (AMD EPYC).", "Together these used 716 vCPU-hours."]}}